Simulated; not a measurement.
{"formula": "CdGeAs2", "space_group": "I-42d", "property": "point defect", "of": {"defect": "Sb on Ge's site"}, "method": {"name": "r²SCAN+rVV10 supercell at one k-point, searched from several starting structures in PBEsol, corrected for its size, and set against HSE06's band edges", "program": "VASP 6.6.1, with our DFT code for the band edges and the permittivity, and pydefect 0.10.1 for the correction", "known_error": "Twenty donors' levels were 0.15 eV from measured ones on average, but the seven deeper than 0.1 eV were 0.4 off and the worst 1.4; formation energies were 0.5 eV off for Schottky and Frenkel pairs, nearly all in halides, and a like calculation of neutral oxygen vacancies was 0.8 eV off."}, "notes": ["Charges from +1 to −1 were calculated, in a supercell of 48 atoms whose images lie 11.0 Å apart. There, at one mean-value k-point, away from Γ, VASP relaxed nine defect structures with PBEsol, and then, with r²SCAN+rVV10, the best at each charge that the defect held. A relaxation stops, often at its first step in the second functional, once it is predicted to gain under 4 meV more in the first or 8 meV in the second, and that gain is counted. One that runs out of steps may have up to 50 meV left. The size correction (after Kumagai and Oba) uses a static permittivity of 15.2 to 15.7 by axis, from our DFT code's perturbation theory with r²SCAN. That functional gives this crystal a direct gap of only 0.18 eV, so the permittivity is a rough one, from a coarse k-mesh that avoids the points of high symmetry."], "caution": "Some of these results are doubtful; see the notes after them.", "structure": {"cell": {"a": 5.957, "c": 11.236}, "sites": [["Cd", "4a", 0, 0, 0], ["Ge", "4b", 0, 0, 0.5], ["As", "8d", 0.2784, 0.25, 0.125]], "relaxed_in": "r²SCAN+rVV10", "starting_structure": "a calculated one from the Materials Project"}, "values": {"host_band_gap_eV": 0.52, "stable_charges": [1, 0], "transition_levels": [{"charges": "+1/0", "above_valence_band_eV": 0.52, "below_conduction_band_eV": 0.0, "kind": "shallow donor"}], "formation_energy_with_fermi_level_at_valence_band_top_eV": {"+1": 0.32, "0": 0.84}, "formation_energy_with_fermi_level_in_mid_gap_eV": 0.58, "growth_for_these_energies": {"favours_the_defect": "most", "chemical_potentials_from_elements_at_0_K_eV": {"Sb": 0.0, "Ge": -0.12}, "in_equilibrium_with": ["elemental Sb", "solid Cd₂GeAs₄ from the Materials Project"]}}, "ground_state": {"method": "r²SCAN+rVV10", "program": "our DFT code", "energy_above_hull_meV_per_atom": 0, "magnetic_order": "none"}, "notes_on_the_results": {"notes": ["Aligned by the mean electrostatic potential, HSE06's valence-band top lies 0.15 eV below r²SCAN+rVV10's, and its conduction-band bottom 0.21 eV above r²SCAN+rVV10's, whose gap is 0.16 eV with the supercell's settings. Unless it is said below, a deep level stays put while those edges move, so its depth changes by that edge's shift.", "The level (+1/0) is shallow: no deeper state of its electron was found by a search that began in PBEsol, and a hydrogen-like model with a calculated band mass of 0.055 free-electron masses binds it by under 0.01 eV.", "At a charge of +1, it has 4 As at 2.60 Å, where Ge had 4 As at 2.44 Å.", "With the Fermi level at the valence-band top, the formation energy is 2.22 eV at a charge of −1. By these runs that charge is never stable, and in a larger cell the defect may not keep it.", "With so narrow a gap in r²SCAN the bands are far from parabolic, so the band mass is rough, and so is a shallow level's depth. Only the nearest neighbours are listed, so longer bonds may be left out.", "The remaining notes are on the crystal's structure and ground state.", "In r²SCAN+rVV10, a gap as narrow as this crystal's is often half the real one, or less."]}, "run_times": {"this_property": ["Our DFT code, r²SCAN single point, 2 runs (8 atoms): 5 s (75 k-points) and 8 s (200 k-points) on 4 vCPUs (AMD EPYC).", "Our DFT code, r²SCAN single point with band energies, 4 runs (8 atoms): from 6 s (147 k-points, bands at 3 k-points) to 13 s (5×5×5 k-mesh, bands at 4 k-points) on 4 vCPUs (AMD EPYC), summing to 39 s.", "Our DFT code, HSE06 single point (8 atoms, 75 k-points): 23 s on 16 vCPUs (AMD EPYC).", "Our DFT code, HSE06 single point with band energies (8 atoms, 75 k-points, bands at 3 k-points): 57 s on 16 vCPUs (AMD EPYC).", "Our DFT code, r²SCAN DFPT permittivity and Born charges with their ground state (8 atoms, 75 k-points): 13 min on 4 vCPUs (AMD EPYC).", "Our DFT code, r²SCAN DFPT Γ-point phonons with their ground state (8 atoms, 75 k-points): 9.9 min on 16 vCPUs (AMD EPYC).", "pydefect, finite-size charge corrections, 8 runs: 2 to 3 s each on 4 vCPUs (AMD EPYC), summing to 17 s.", "Its runs, timed or not, include those on the perfect crystal, and any on an element, but not those behind its hull of competing phases."]}}